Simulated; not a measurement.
{"material": "amorphous SiO₂/largely crystalline HfO₂ with an oxide layer of Li", "family": "dipole layers between amorphous silica and largely crystalline hafnia", "design": {"dopant": "Li", "codopant": null, "share": 50}, "added_cations_1e14_per_cm2": {"Li": 7.26}, "method": "Learned potentials made this structure. NEP89 quenched the two films, and PET-MAD relaxed them, and then, with every mass set to 25 u, melted the middle of the stack at 5000 K, held it at 3200 K for 4.5 ps, cooled it to 1400 K in 9 ps and then to 100 K, and relaxed it. r²SCAN at 500 eV (PAW, Γ point, dipole correction) then relaxed it for up to 12 steps, towards 0.12 eV/Å. Atoms tagged 0 stayed where the potentials put them, and those tagged 2 moved as one body. The undoped stacks' and crystalline oxides' values were calculated beforehand in the DFT code, with the same PAW files. A threshold shift is the vacuum step of a blank, which is the same stack with a layer of HfO₂, less this stack's.", "check_against_measurements": "This method missed its check: for six elements, differences between mean shifts were 0.32 V off, where 0.25 was allowed and predicting no change gives 0.44. That supports a large change's direction, and not its size. The other quantities are unchecked. No measured shift was compared for Li.", "limits": "There is no silicon channel, gate metal or fixed charge, and the layer was put at the interface by hand. The potentials have no explicit long-range electrostatics. PET-MAD's energies favour large dipoles more than r²SCAN's do, so it probably exaggerates differences between layers. The slab's free faces can set its gap. The melt's height is fixed by an assumed volume for each oxide, which the added thickness mostly repeats.", "note": "This is one small glass. Its step scatters from glass to glass by 0.6 to 1.2 V, depending on the layer, so only the mean of many is a prediction. A state's shares are as the DFT code divides it among the atoms, and another division would give other shares.", "zero_of_the_shifts": "The blank only adds HfO₂ to HfO₂, which should shift nothing, yet its vacuum step lies 0.26 ± 0.05 V from that of the stack with no layer, for an unknown cause. So the zero of these shifts is unsure by about that much, and those from the blank were mostly more negative than the measured ones.", "threshold_shift_of_all_cells_V": {"mean": -0.852, "standard_error": 0.079, "cells": 126, "mean_from_the_stack_with_no_layer": -0.586}, "r2SCAN": {"vacuum_step_hafnia_less_silica_eV": 0.906, "slab_gap_eV": 3.162, "highest_filled_state_shares": {"O": 0.95, "Si": 0.0, "Hf": 0.05, "Li": 0.0}, "lowest_empty_state_shares": {"O": 0.65, "Si": 0.24, "Hf": 0.02, "Li": 0.1}, "threshold_shift_V": -1.673, "largest_force_left_eV_per_angstrom": 0.103, "dopants": {"Li": {"effective_coordination_number": 2.96, "oxygen_bond_angstrom": 1.946, "share_of_its_oxygens_on_Si": 0.62, "share_of_its_oxygens_on_Hf": 0.54}}, "Si_O_Si_bridges": 39, "oxygens_on_one_Si": 18, "O_O_bonds": 0}, "structure_from_the_learned_potentials": {"cell_angstrom": [10.5, 10.5, 28.0], "elements": "O Si Si O O Si Si O O Si O O O O O O Si Si O O O O O Si O O O O O Si O O Si Si Si O O O O O Si O Si O O Si O Si O O O O O O Si Si Si O Si O Si O O O O O Si Si Si O O O O O Hf O O O O O Hf O Hf O Hf O O O O Hf O O O O O Hf O Hf Hf O Hf O O Hf Hf O O O O Hf O O Hf O O Hf Hf O Hf Hf O Hf Hf O O O Hf O O O O Hf O Hf O O Hf Hf O O O O O O Li Li O Li Li Li Li Li O O O Li", "tags": "100010010110110111110011000011111010011100101100100110011100101100100111222212212121221211222221122221211212112212211212111111212112211222111111111111111111", "positions_angstrom": [[3.309, 5.813, 15.066], [0.858, 0.258, 6.809], [0.683, 7.931, 6.461], [0.767, 7.976, 8.091], [2.996, 4.781, 12.43], [5.648, 7.048, 6.716], [1.409, 3.101, 6.874], [3.074, 7.222, 12.892], [6.904, 7.275, 5.663], [0.643, 1.663, 13.02], [10.105, 9.357, 10.115], [8.52, 2.298, 8.336], [2.847, 2.977, 10.711], [4.677, 2.886, 12.927], [2.857, 6.079, 8.181], [0.617, 0.626, 14.234], [3.139, 7.359, 14.578], [3.244, 3.182, 12.309], [7.69, 7.007, 12.954], [2.15, 8.384, 9.952], [10.346, 3.455, 6.616], [1.143, 9.414, 5.927], [2.071, 2.379, 13.064], [9.981, 9.833, 11.701], [4.306, 6.373, 6.06], [8.108, 4.556, 7.115], [7.948, 8.412, 7.748], [8.141, 2.042, 5.863], [8.512, 10.098, 12.301], [7.609, 2.573, 9.645], [7.923, 4.589, 12.349], [1.796, 7.909, 15.226], [3.91, 6.062, 12.084], [8.178, 8.204, 6.127], [5.345, 0.418, 10.279], [1.36, 10.481, 8.332], [1.685, 6.778, 5.933], [3.941, 0.946, 9.579], [6.045, 9.555, 9.645], [4.459, 8.246, 14.769], [8.206, 0.493, 6.417], [6.148, 6.028, 7.864], [8.498, 3.064, 12.426], [6.993, 0.261, 7.512], [4.055, 3.413, 15.747], [0.277, 0.169, 15.737], [1.627, 2.932, 8.461], [8.802, 3.104, 6.94], [0.433, 0.656, 11.738], [5.395, 8.51, 7.445], [6.852, 3.969, 9.366], [1.11, 5.993, 10.203], [3.774, 6.371, 10.476], [9.749, 0.4, 6.931], [2.838, 5.842, 6.587], [3.279, 2.46, 9.206], [6.892, 5.609, 13.152], [5.493, 5.872, 12.299], [6.639, 9.308, 8.18], [1.596, 1.596, 6.241], [2.978, 4.608, 16.087], [2.412, 4.269, 6.301], [5.315, 0.088, 11.857], [6.479, 1.537, 10.034], [9.667, 7.594, 5.938], [8.064, 9.692, 5.422], [2.407, 6.75, 9.641], [0.899, 9.18, 9.182], [7.376, 5.182, 8.432], [8.359, 6.063, 9.329], [10.005, 2.828, 13.005], [4.255, 3.353, 8.406], [4.544, 6.652, 20.767], [4.214, 8.402, 22.578], [3.065, 10.152, 22.152], [7.022, 4.902, 22.531], [8.746, 3.57, 15.567], [9.467, 8.405, 22.575], [7.065, 10.156, 20.572], [9.943, 9.28, 15.643], [0.401, 1.402, 21.045], [1.415, 4.116, 16.06], [5.658, 4.902, 21.053], [7.69, 8.506, 17.554], [3.068, 3.152, 22.149], [1.77, 4.908, 22.528], [8.3, 5.603, 17.39], [7.071, 6.646, 20.57], [7.411, 2.165, 13.224], [6.549, 10.191, 18.487], [4.541, 3.152, 20.758], [4.54, 10.155, 20.767], [9.792, 6.656, 20.762], [1.769, 1.402, 22.518], [9.466, 4.908, 22.578], [1.214, 8.27, 17.189], [5.261, 9.983, 16.976], [8.321, 6.653, 22.155], [5.656, 1.405, 21.056], [9.464, 1.398, 22.573], [8.319, 3.154, 22.16], [6.408, 3.111, 16.829], [1.816, 3.156, 20.565], [1.119, 2.349, 17.699], [4.778, 3.156, 18.113], [7.071, 3.153, 20.573], [1.542, 10.355, 16.728], [9.792, 3.156, 20.769], [10.166, 1.516, 16.418], [6.726, 0.201, 13.247], [9.786, 10.153, 20.757], [7.025, 8.402, 22.523], [9.951, 5.052, 16.184], [1.816, 10.15, 20.564], [1.82, 6.652, 20.565], [8.446, 2.621, 17.255], [8.818, 7.162, 18.465], [4.21, 1.407, 22.577], [5.986, 8.487, 15.992], [3.068, 6.652, 22.153], [5.572, 6.73, 16.807], [5.713, 2.935, 14.702], [4.475, 6.672, 18.444], [3.083, 2.099, 17.879], [0.326, 1.281, 19.011], [8.101, 0.758, 17.9], [0.407, 4.907, 21.05], [7.295, 9.117, 14.532], [1.772, 8.404, 22.522], [8.664, 2.639, 10.865], [2.916, 7.814, 17.924], [8.319, 10.152, 22.154], [7.022, 1.407, 22.532], [9.09, 8.135, 14.078], [5.554, 8.339, 19.032], [4.212, 4.898, 22.572], [0.405, 8.406, 21.047], [5.654, 8.404, 21.053], [9.642, 6.431, 14.759], [5.46, 4.887, 18.973], [10.057, 3.682, 17.927], [5.582, 1.443, 18.929], [10.442, 8.514, 12.564], [0.077, 6.596, 17.406], [10.084, 6.481, 9.168], [8.01, 6.529, 11.055], [10.367, 8.559, 18.82], [4.671, 5.003, 8.943], [3.458, 0.21, 17.385], [9.667, 10.37, 18.796], [1.257, 4.068, 10.073], [6.716, 5.231, 16.471], [3.386, 4.944, 17.624], [5.791, 0.972, 14.758], [6.469, 4.907, 14.522], [1.26, 7.264, 12.111]]}, "structure_after_r2SCAN": {"cell_angstrom": [10.5, 10.5, 28.0], "elements": "O Si Si O O Si Si O O Si O O O O O O Si Si O O O O O Si O O O O O Si O O Si Si Si O O O O O Si O Si O O Si O Si O O O O O O Si Si Si O Si O Si O O O O O Si Si Si O O O O O Hf O O O O O Hf O Hf O Hf O O O O Hf O O O O O Hf O Hf Hf O Hf O O Hf Hf O O O O Hf O O Hf O O Hf Hf O Hf Hf O Hf Hf O O O Hf O O O O Hf O Hf O O Hf Hf O O O O O O Li Li O Li Li Li Li Li O O O Li", "tags": "100010010110110111110011000011111010011100101100100110011100101100100111222212212121221211222221122221211212112212211212111111212112211222111111111111111111", "positions_angstrom": [[3.095, 5.886, 15.063], [0.858, 0.258, 6.809], [0.683, 7.931, 6.461], [0.767, 7.976, 8.091], [2.851, 4.787, 12.44], [5.648, 7.048, 6.716], [1.409, 3.101, 6.874], [2.925, 7.25, 12.887], [6.904, 7.275, 5.663], [0.538, 1.691, 13.025], [10.088, 9.375, 10.091], [8.52, 2.298, 8.336], [2.814, 2.994, 10.711], [4.604, 2.935, 12.921], [2.857, 6.079, 8.181], [0.476, 0.677, 14.251], [2.954, 7.431, 14.582], [3.162, 3.196, 12.32], [7.581, 7.012, 12.91], [2.136, 8.382, 9.948], [10.346, 3.455, 6.616], [1.143, 9.414, 5.927], [1.984, 2.368, 13.032], [9.866, 9.857, 11.676], [4.306, 6.373, 6.06], [8.108, 4.556, 7.115], [7.948, 8.412, 7.748], [8.141, 2.042, 5.863], [8.384, 10.134, 12.239], [7.603, 2.576, 9.648], [7.812, 4.61, 12.358], [1.594, 8.004, 15.185], [3.774, 6.074, 12.124], [8.178, 8.204, 6.127], [5.315, 0.441, 10.26], [1.36, 10.481, 8.332], [1.685, 6.778, 5.933], [3.935, 0.988, 9.526], [6.018, 9.581, 9.626], [4.275, 8.313, 14.76], [8.206, 0.493, 6.417], [6.148, 6.028, 7.864], [8.417, 3.087, 12.442], [6.993, 0.261, 7.512], [3.832, 3.466, 15.636], [0.056, 0.238, 15.74], [1.627, 2.932, 8.461], [8.802, 3.104, 6.94], [0.313, 0.685, 11.746], [5.395, 8.51, 7.445], [6.852, 3.969, 9.366], [1.042, 5.998, 10.152], [3.692, 6.344, 10.501], [9.749, 0.4, 6.931], [2.838, 5.842, 6.587], [3.271, 2.505, 9.211], [6.757, 5.641, 13.161], [5.348, 5.877, 12.337], [6.639, 9.308, 8.18], [1.596, 1.596, 6.241], [2.774, 4.651, 16.056], [2.412, 4.269, 6.301], [5.223, 0.12, 11.83], [6.475, 1.538, 10.025], [9.667, 7.594, 5.938], [8.064, 9.692, 5.422], [2.364, 6.744, 9.635], [0.899, 9.18, 9.182], [7.376, 5.182, 8.432], [8.376, 6.038, 9.328], [9.929, 2.89, 13.021], [4.238, 3.43, 8.433], [4.271, 6.74, 20.764], [3.941, 8.489, 22.575], [2.792, 10.24, 22.149], [6.749, 4.99, 22.529], [8.498, 3.628, 15.586], [9.194, 8.492, 22.572], [6.792, 10.243, 20.57], [9.731, 9.35, 15.615], [0.128, 1.49, 21.043], [1.206, 4.173, 16.039], [5.385, 4.989, 21.051], [7.455, 8.565, 17.564], [2.795, 3.239, 22.147], [1.497, 4.995, 22.525], [8.085, 5.676, 17.394], [6.798, 6.734, 20.568], [7.339, 2.17, 13.2], [6.307, 10.266, 18.492], [4.268, 3.24, 20.756], [4.267, 10.242, 20.765], [9.519, 6.743, 20.76], [1.496, 1.49, 22.515], [9.193, 4.995, 22.576], [0.985, 8.335, 17.164], [5.059, 10.05, 16.946], [8.048, 6.74, 22.152], [5.383, 1.492, 21.054], [9.191, 1.486, 22.571], [8.046, 3.241, 22.158], [6.165, 3.194, 16.868], [1.543, 3.244, 20.563], [0.889, 2.398, 17.69], [4.55, 3.232, 18.187], [6.798, 3.24, 20.571], [1.306, 10.441, 16.752], [9.519, 3.244, 20.767], [9.915, 1.579, 16.391], [6.607, 0.24, 13.254], [9.512, 10.24, 20.754], [6.752, 8.49, 22.521], [9.74, 5.105, 16.196], [1.543, 10.237, 20.562], [1.547, 6.739, 20.563], [8.228, 2.687, 17.286], [8.605, 7.229, 18.474], [3.937, 1.494, 22.575], [5.806, 8.55, 15.995], [2.795, 6.739, 22.15], [5.352, 6.808, 16.802], [5.567, 3.002, 14.765], [4.25, 6.757, 18.439], [2.859, 2.192, 17.852], [0.054, 1.373, 18.999], [7.865, 0.831, 17.915], [0.134, 4.994, 21.048], [7.124, 9.135, 14.496], [1.5, 8.492, 22.52], [8.64, 2.693, 10.873], [2.67, 7.85, 17.884], [8.046, 10.239, 22.151], [6.749, 1.494, 22.53], [8.93, 8.178, 14.047], [5.287, 8.427, 19.019], [3.939, 4.986, 22.57], [0.132, 8.493, 21.044], [5.381, 8.491, 21.051], [9.457, 6.486, 14.748], [5.226, 4.983, 18.979], [9.845, 3.76, 17.916], [5.324, 1.5, 18.929], [10.304, 8.534, 12.542], [-0.151, 6.671, 17.378], [10.071, 6.534, 9.097], [8.224, 6.196, 11.181], [10.133, 8.636, 18.8], [4.66, 5.044, 9.066], [3.26, 0.308, 17.359], [9.427, 10.437, 18.808], [1.206, 4.066, 10.121], [6.478, 5.302, 16.533], [3.19, 4.988, 17.59], [5.694, 1.041, 14.756], [6.338, 4.96, 14.54], [1.141, 7.304, 12.152]]}, "run_times": ["melt and quench of 2 cells with the learned potential PET-MAD, 64 runs (156 atoms): 1,979 to 5,468 s each on 4 vCPUs (AMD EPYC, Intel Xeon).", "r²SCAN relaxation, 126 runs (156 atoms): 79 to 797 s each on 16 vCPUs (AMD EPYC, Intel Xeon).", "HSE06 single point, 4 runs (156 atoms): 360 to 636 s each on 16 vCPUs (AMD EPYC, Intel Xeon)."]}